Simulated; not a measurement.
{"formula": "Ti4V2C3As3", "space_group": "C2/c", "property": "relaxed structure and formation energy", "method": {"name": "r²SCAN", "program": "dft", "known_error": "On compounds other than oxides and halides in our tests, it missed measured formation enthalpies by 0.06 eV per atom and volumes by 1.6% on average. Its competing phases and elements may have used any of our builds. Put on one zero, their energies agreed within 0.13 meV per atom in nine of ten, but about one magnetic run in fifty ended in another state."}, "notes": ["A learned potential took the relaxation's first steps, and DFT finished it. No distortion of lower symmetry was looked for, except any that an order of spins or orbitals brings, so the crystal may be unstable against one.", "The hull is built from a list of measured and predicted phases of these elements, in the same method. Most of those were relaxed by a learned potential and then loosely by DFT, which in a few left the potential's cell as it was.", "In our tests the cohesive energies of 22 transition metals missed by 0.4 eV per atom on average, and a compound carries its elements' errors in proportion.", "The states at the Fermi level are averaged over about 0.1 eV.", "A label such as Ti1 counts that element's sites, in the structure's order.", "The formation energy is relative to ω-Ti (lower in r²SCAN than its usual form), bcc V, graphite and black As (not its usual form).", "Our list of phases has no other structure of this formula, so none was compared."], "values": {"formation_energy_eV_per_atom": -0.888, "energy_above_hull_meV_per_atom": 8, "cohesive_energy_eV_per_atom": 5.85, "band_gap_eV": 0.0, "states_at_fermi_level_per_eV_per_atom": 0.51, "unenhanced_sommerfeld_coefficient_mJ_per_K2_per_mol_of_atoms": 1.2, "density_g_per_cm3": 6.02, "volume_Å3_per_atom": 12.73, "magnetic_order": "none", "dimensions_of_bonding": 3, "is_polar": false, "nearest_neighbours_Å": {"V–C": 2.09, "Ti–C": 2.16, "Ti–As": 2.57}, "neighbours": {"Ti1 and Ti2": "3 C at 2.16 Å, 3 As at 2.57 to 2.59 Å, 4 V at 2.83 to 3.20 Å and 5 Ti at 2.90 to 3.20 Å [TiC₃As₃ octahedron, angles 77 to 96°]", "V": "3 C (2 at 2.09 and 1 at 2.10 Å), 3 As (2 at 2.58 and 1 at 2.59 Å), 1 V at 2.76 Å and 8 Ti at 2.83 to 3.20 Å [VC₃As₃ octahedron, angles 72 to 98°]", "C1": "2 V at 2.09 Å and 4 Ti at 2.16 Å", "C2": "2 V at 2.09 and 2.10 Å and 4 Ti at 2.16 Å", "As1 and As2": "4 Ti at 2.57 to 2.59 Å, 2 V at 2.58 to 2.59 Å and 2 As at 3.05 to 3.06 Å"}, "lowest_mixture_of_other_formulas": [{"formula": "TiAs", "space_group": "P6_3/mmc", "share_of_atoms": 0.417, "formation_energy_eV_per_atom": -1.06, "structure_is_from": "the Materials Project"}, {"formula": "V6C5", "space_group": "P3_112", "share_of_atoms": 0.306, "formation_energy_eV_per_atom": -0.662, "structure_is_from": "the Materials Project"}, {"formula": "Ti3C2As", "space_group": "P6_3/mmc", "share_of_atoms": 0.25, "formation_energy_eV_per_atom": -1.012, "structure_is_from": "OQMD"}, {"formula": "C", "share_of_atoms": 0.028}], "energy_above_that_mixture_meV_per_atom": 8}, "structure": {"cell": {"a": 9.513, "b": 5.518, "c": 12.063, "beta": 105.23}, "sites": [["Ti", "8f", 0.116, 0.0815, 0.0972], ["Ti", "8f", 0.2166, 0.0843, 0.4028], ["V", "8f", 0.0549, 0.4159, 0.9119], ["C", "4c", 0.25, 0.25, 0], ["C", "8f", 0.0824, 0.2528, 0.5001], ["As", "4e", 0, 0.9039, 0.25], ["As", "8f", 0.1604, 0.4225, 0.2501]], "relaxed_in": "r²SCAN", "before_relaxation": {"source": "a calculated one from the Open Quantum Materials Database", "space_group": "C2/c", "cell": {"a": 9.485, "b": 5.48, "c": 12.239, "beta": 104.97}, "sites": [["Ti", "8f", 0.1155, 0.0812, 0.0959], ["Ti", "8f", 0.2167, 0.0844, 0.4041], ["V", "8f", 0.0558, 0.4154, 0.9134], ["C", "4c", 0.25, 0.25, 0], ["C", "8f", 0.0822, 0.2538, 0.5], ["As", "4e", 0, 0.9037, 0.25], ["As", "8f", 0.1601, 0.4236, 0.25]]}}, "notes_on_the_results": {"notes": ["Through its 3 C and 3 As, each Ti shares a face with 1 Ti, edges with 5 Ti and 4 V, and corners with 5 Ti (Ti–C/As–Ti 135 to 180°) and 4 V. Through its 3 C and 3 As, V shares a face with 1 V, edges with 8 Ti and 1 V, and corners with 8 Ti and 1 V (V–C–V 180°).", "No lower state came from starting with parallel or opposed spins."]}, "run_times": {"relaxation_and_ground_state": ["The learned potential PET-OMat, first guess at the structure, which DFT may not use (24 atoms): 12 s on 4 vCPUs (AMD EPYC).", "r²SCAN single point, 11 runs: from 14 s (24 atoms, 36 k-points, spin-polarised) to 1.9 min (48 atoms, 60 k-points, spin-polarised, light settings) on 16 vCPUs (Intel Xeon), summing to 8.4 min.", "r²SCAN relaxation (24 atoms, 144 k-points, 6 steps): 27 s on 16 vCPUs (Intel Xeon).", "r²SCAN single point with band energies (24 atoms, 144 k-points, bands at 219 k-points): 57 s on 16 vCPUs (Intel Xeon).", "Together these used 2.6 vCPU-hours."]}}